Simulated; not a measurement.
{"formula": "LaAg5S4", "space_group": "C2/m", "property": "spin–orbit splittings at the band edges", "method": {"name": "r²SCAN with spin–orbit coupling", "program": "dft", "known_error": "In our tests on 11 semiconductors with no atom heavier than tellurium, r²SCAN's split-off energies were typically 5% under the measured ones (in Carrier and Wei, arXiv:cond-mat/0403409), while its gaps are usually too narrow, and its spin splittings have had only one test against measurement (Sakano et al., arXiv:1205.3005)."}, "notes": ["The bands, and so the gap, were made self-consistent with spin–orbit coupling, with no atom moved.", "The crystal has an inversion, which with time reversal keeps every level twofold, so no band's spins are split.", "Coordinates of k are in the reciprocal axes of the conventional cell.", "The remaining notes are on the crystal's structure and ground state.", "r²SCAN puts Cu's and Ag's filled d levels too high, so such a compound's gap is typically 0.6 to 1.1 eV too narrow, and can close."], "structure": {"cell": {"a": 8.185, "b": 14.099, "c": 4.257, "beta": 115.2}, "sites": [["Ag", "2a", 0, 0, 0], ["Ag", "8j", 0.2313, 0.3207, 0.2184], ["La", "2d", 0, 0.5, 0.5], ["S", "4h", 0, 0.2929, 0.5], ["S", "4i", 0.2349, 0, 0.7881]], "relaxed_in": "r²SCAN", "starting_structure": "a calculated one from the Alexandria database"}, "values": {"r²SCAN_gap_without_the_coupling_eV": 0.54, "r²SCAN_gap_with_the_coupling_eV": 0.53, "valence_top_at": "near k = (0, 0.58, 0)", "conduction_bottom_at": "Γ", "valence_spin_splitting_meV": 0, "valence_spin_splitting_coefficient_α_eV_Å": 0, "conduction_spin_splitting_meV": 0, "conduction_spin_splitting_coefficient_α_eV_Å": 0}, "ground_state": {"method": "r²SCAN", "program": "dft", "energy_above_hull_meV_per_atom": 56, "magnetic_order": "none"}, "notes_on_the_results": {"notes": ["Without the coupling, neither edge is a threefold level that lies clear of the other bands, so no split-off energy is given."]}, "run_times": {"this_property": ["r²SCAN+SOC single point with band energies (10 atoms, 72 k-points, with a search for the band edges over many further k-points): 20 s on 16 vCPUs (AMD EPYC)."]}}